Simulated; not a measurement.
{"formula": "SrBi2S4", "space_group": "Cmcm", "property": "refractive index and optical absorption", "method": {"name": "r²SCAN+rVV10 by independent particles, moved to HSE06's gap, without excitons, local fields, phonons or spin–orbit coupling", "program": "dft", "known_error": "In our test on PbTe, whose gap spin–orbit coupling nearly closes, this method falsely made it a solar cell of 28% efficiency."}, "notes": ["If p, d or f levels of Bi form a band edge, spin–orbit coupling mixes them, which can brighten a weak or forbidden transition, though not one that parity forbids, and can shrink the spread between polarisations.", "The onsets share the error of HSE06's gap. In our tests on 56 compounds of Tl, Pb or Bi, HSE06 without spin–orbit coupling missed the measured gap by 0.5 eV on average, and was usually too wide.", "Coordinates of k are in the reciprocal axes of the conventional cell.", "The remaining notes are on the crystal's structure and ground state.", "The ground state's two gaps alone don't show whether spin–orbit coupling has inverted the bands.", "Without spin–orbit coupling, the gap in r²SCAN+rVV10 of a compound of Pb, Bi or Po can be far wider than the real one, as it is in PbTe and Bi₂Te₃.", "With spin–orbit coupling a gap in r²SCAN+rVV10 is usually too narrow, unless the bands are inverted, so it needn't be nearer the real one than the gap without."], "caution": "Some of these results are doubtful; see the notes after them.", "structure": {"cell": {"a": 4.02, "b": 13.28, "c": 13.633}, "sites": [["Sr", "4c", 0, 0.114, 0.25], ["Bi", "8f", 0, 0.3662, 0.0719], ["S", "4a", 0, 0, 0], ["S", "4c", 0, 0.4552, 0.25], ["S", "8f", 0, 0.272, 0.6184]], "relaxed_in": "r²SCAN+rVV10", "starting_structure": "a calculated one from the Alexandria database"}, "values": {"refractive_index_at_long_wavelengths": 3.18, "electronic_permittivity": 10.1, "refractive_index_at_589_nm": 3.8, "refractive_index_at_589_nm_by_polarisation": {"along a": 4.17, "along b": 3.67, "along c": 3.54}, "birefringence_at_long_wavelengths": 0.238, "birefringence_at_589_nm": 0.628, "abbe_number": null, "onset_of_direct_absorption_at_1_per_μm_eV": 1.8, "onset_above_band_gap_eV": 0.23, "onset_of_direct_absorption_at_10_per_μm_eV": 2.52, "direct_absorption_at_589_nm_per_μm": 3.5, "efficiency_of_an_ideal_solar_cell_0.5_μm_thick_by_direct_absorption_percent": 24.3}, "ground_state": {"method": "r²SCAN+rVV10", "program": "dft", "energy_above_hull_meV_per_atom": 21, "magnetic_order": "none"}, "notes_on_the_results": {"notes": ["Spin–orbit coupling takes much of HSE06's gap, so this spectrum, which lacks it, may be far from the real one.", "Every transition is moved up by 0.29 eV, which makes the least direct gap 1.56 eV, as in HSE06. That is also its band gap.", "The transition across r²SCAN+rVV10's least direct gap, at the zone-boundary point k = (0, 1, 0), is weak: its Kane energy 2|p|²/m is 0.85 eV, as a mean over polarisations (0.00 along a, 2.5 along b and 0.00 along c). The first transition at that point whose mean Kane energy is 1 eV or more lies 0.16 eV higher.", "Some polarisation reaches 1 per μm at 1.66 eV, and at 1.96 eV all of them do, a spread of 0.31 eV. By axis, it is first reached at 1.96 eV along a, 1.66 eV along b and 1.78 eV along c.", "Up to 9 eV, the mean ε₂, smoothed by 0.1 eV, has a peak of 23 at 3.8 eV.", "Light of 589 nm lies above the direct gap, so the index there is the real part of a complex one, which we haven't tested and which can change fast with the wavelength. The mean index rises by 0.6223 from 656 to 486 nm, for an Abbe number of 4.5, which doesn't count, since the crystal absorbs at or near those wavelengths.", "Sunlight (AM1.5G) offers 26.8 mA/cm² above the band gap of 1.56 eV, of which a film 500 nm thick on a mirror, with no reflection at its front, absorbs 20.9. With only the radiative loss of a perfect absorber with that gap, a film's efficiency would be 24.3%.", "Spin–orbit coupling, which is left out, narrows the least direct gap by 0.83 eV, and may move the onsets by as much. The absorption at 589 nm could then be much stronger. A solar cell's efficiency could be far from this one.", "The remaining notes are on the crystal's structure and ground state.", "Another structure of this formula, one built by analogy with a form of PbBi₂S₄, in space group Pnma, lies 20 meV per atom below the crystal."]}, "run_times": {"this_property": ["HSE06 single point with band energies (14 atoms, 40 k-points, bands at 5 k-points): 30 s on 16 vCPUs (AMD EPYC).", "r²SCAN+rVV10 single point with independent-particle optics (14 atoms, 48 k-points, 24-point k-mesh for the optics, 140 bands, k·p interpolation between the k-points): 68 s on 4 vCPUs (AMD EPYC).", "r²SCAN+rVV10 single point with independent-particle optics (14 atoms, 48 k-points, 1 k-point for the optics, 32 empty bands): 34 s on 4 vCPUs (AMD EPYC).", "Together these used 15 vCPU-minutes."]}}